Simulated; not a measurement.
{"formula": "In2SbP", "space_group": "I-42d", "property": "Seebeck coefficient against doping and temperature", "of": {"carriers": "electrons"}, "method": {"name": "Boltzmann equation at a constant relaxation time, on HSE06's bands with spin–orbit coupling, as our own script fitted them to its levels and r²SCAN's", "program": "The DFT code and BoltzTraP2 26.3.1", "known_error": "In our tests on 16 doped crystals with gaps under 1 eV in r²SCAN, it missed 66 measured coefficients by 20 μV/K in the median, and nine in ten by under 70."}, "notes": ["BoltzTraP2 interpolated the bands from 150 k-points that symmetry leaves distinct, and misses further points near the edges by about 1 meV.", "Each mass is that of one parabolic band with as many electrons and the same conductivity or Seebeck coefficient. Those are of the electrons alone, and count the undoped crystal's own among them.", "The values without an axis are for grains of all orientations side by side.", "While one sign of carrier conducts, the coefficient depends on how the relaxation time changes with energy, and not on its length. The second set of values has scattering in proportion to the density of states, which in doped crystals missed measurements by more, nearly always falling short, and sometimes had the wrong sign.", "Doping only moves the Fermi level in the static crystal's bands, which is crude at 10²¹ per cm³. Phonon drag and polarons are left out, and whether the crystal can be so doped or so heated isn't calculated.", "The remaining notes are on the crystal's structure and ground state.", "With spin–orbit coupling a gap in r²SCAN+rVV10 is usually too narrow, so it needn't be nearer the real one than the gap without."], "caution": "Some of these results are doubtful; see the notes after them.", "values": {"net_doping_per_cm3": [1e+18, 1e+19, 1e+20, 1e+21], "seebeck_coefficient_microvolt_per_K": {"300 K": [-136, -42, null, null], "600 K": [-220, -83, null, null], "900 K": [-276, -124, null, null]}, "seebeck_coefficient_with_scattering_by_density_of_states_microvolt_per_K": {"300 K": [-88, -11, null, null], "600 K": [-157, -29, null, null], "900 K": [-205, -52, null, null]}, "seebeck_coefficient_by_axis_microvolt_per_K": {"a": {"300 K": [-137, -42, null, null], "600 K": [-220, -83, null, null], "900 K": [-277, -124, null, null]}, "c": {"300 K": [-136, -41, null, null], "600 K": [-219, -82, null, null], "900 K": [-275, -123, null, null]}}, "conductivity_over_relaxation_time_1e18_per_ohm_m_s": {"300 K": [0.46, 3.3, null, null], "600 K": [0.41, 3.1, null, null], "900 K": [0.37, 2.9, null, null]}, "conductivity_over_relaxation_time_by_axis_1e18_per_ohm_m_s": {"a": {"300 K": [0.45, 3.2, null, null], "600 K": [0.4, 3.1, null, null], "900 K": [0.36, 2.9, null, null]}, "c": {"300 K": [0.48, 3.4, null, null], "600 K": [0.43, 3.2, null, null], "900 K": [0.38, 3.0, null, null]}}, "undoped_seebeck_coefficient_microvolt_per_K": {"600 K": -448, "900 K": -293}, "undoped_seebeck_coefficient_with_scattering_by_density_of_states_microvolt_per_K": {"600 K": -575, "900 K": -374}, "undoped_seebeck_coefficient_by_axis_microvolt_per_K": {"a": {"600 K": -455, "900 K": -297}, "c": {"600 K": -434, "900 K": -287}}, "undoped_conductivity_over_relaxation_time_1e18_per_ohm_m_s": {"600 K": 0.003, "900 K": 0.054}, "undoped_conductivity_over_relaxation_time_by_axis_1e18_per_ohm_m_s": {"a": {"600 K": 0.0029, "900 K": 0.053}, "c": {"600 K": 0.0032, "900 K": 0.057}}, "undoped_carriers_of_each_sign_per_cm3": {"600 K": 6100000000000000.0, "900 K": 1.3e+17}, "fermi_level_above_the_conduction_band_bottom_eV": {"300 K": [0.06, 0.25, null, null], "600 K": [0.02, 0.24, null, null], "900 K": [-0.04, 0.21, null, null]}, "conductivity_mass_in_electron_masses": {"300 K": [0.061, 0.086, null, null], "600 K": [0.069, 0.09, null, null], "900 K": [0.078, 0.096, null, null]}, "seebeck_mass_in_electron_masses": {"300 K": [0.053, 0.065, null, null], "600 K": [0.057, 0.067, null, null], "900 K": [0.062, 0.072, null, null]}, "highest_power_factor_over_relaxation_time_1e10_W_per_m_K2_s": {"300 K": 0.86, "600 K": 2.3, "900 K": 6.3}, "doping_at_that_power_factor_per_cm3": {"300 K": 1e+18, "600 K": 4e+18, "900 K": 5e+19}, "seebeck_coefficient_at_that_power_factor_microvolt_per_K": {"300 K": -136, "600 K": -134, "900 K": -82}, "with_a_coefficient_of_at_least_100_microvolt_per_K": {"highest_power_factor_over_relaxation_time_1e10_W_per_m_K2_s": {"900 K": 4.5}, "doping_at_that_power_factor_per_cm3": {"900 K": 2e+19}, "seebeck_coefficient_at_that_power_factor_microvolt_per_K": {"900 K": -101}}, "gap_of_these_bands_eV": 0.69}, "structure": {"cell": {"a": 6.208, "c": 12.323}, "sites": [["In", "8d", 0.2835, 0.25, 0.125], ["Sb", "4a", 0, 0, 0], ["P", "4b", 0, 0, 0.5]], "relaxed_in": "r²SCAN+rVV10", "starting_structure": "a calculated one from the Alexandria database"}, "ground_state": {"method": "r²SCAN+rVV10", "program": "dft", "energy_above_hull_meV_per_atom": 22, "magnetic_order": "none"}, "notes_on_the_results": {"notes": ["The bands are r²SCAN's, corrected by a fit to HSE06's own levels at 48 k-points. Near the edges the fit misses a point that is left out of it by about 1 meV, on average.", "The bands have a gap of 0.69 eV, against a gap of 0.39 eV in r²SCAN with spin–orbit coupling. HSE06 was made self-consistent on a thin k-mesh, which can widen a narrow gap by about 0.05 eV.", "Within 0.3 eV of their bottom, the conduction bands have minima at Γ (one valley).", "The undoped values hang on the gap, and the coefficient above all on the assumption that electrons and holes have the same relaxation time. At 600 K they hold only for a perfect crystal, since a real one's defects can outnumber so few carriers. At 300 K the gap is too wide for the sums to give them.", "A null Seebeck coefficient at one doping is where the Fermi level would lie over 0.5 eV beyond the gap, which wasn't calculated.", "The highest power factor is sought among the dopings of 10¹⁷ to 10²¹ per cm³ that give the coefficient the carriers' own sign, and leave the Fermi level within 0.5 eV of the gap. At 900 K it is still rising at one of those limits. At 900 K its coefficient is under 100 μV/K in size, so the carriers' own conduction of heat would leave a poor thermoelectric.", "The remaining notes are on the crystal's structure and ground state.", "In r²SCAN+rVV10, a gap as narrow as this crystal's is often half the real one, or less."]}, "run_times": {"this_property": ["r²SCAN single point, 2 runs (8 atoms): 7 s (36 k-points) and 12 s (144 k-points) on 4 vCPUs (Intel Xeon 6975P-C).", "r²SCAN single point with band energies, 2 runs (8 atoms, 5×5×5 k-mesh): 10 s (bands at 3 k-points) and 19 s (bands at 61 k-points) on 4 vCPUs.", "r²SCAN+SOC single point with band energies, 4 runs (8 atoms, 75 k-points): from 14 s (bands at 22 k-points) to 32 s (bands at 67 k-points) on 16 vCPUs (AMD EPYC), summing to 98 s.", "r²SCAN+SOC single point with band energies (8 atoms, 75 k-points, bands at 5 k-points): 32 s on 4 vCPUs (AMD EPYC).", "Gaussian-process model of a hybrid's correction to the bands, 3 runs: 2 to 3 s each on 4 vCPUs (AMD EPYC), summing to 7 s.", "HSE06+SOC single point with band energies, 2 runs (8 atoms, 16 k-points, light settings): 5.1 min (bands at 19 k-points) and 5.3 min (bands at 24 k-points) on 16 vCPUs (AMD EPYC).", "BoltzTraP2, band interpolation and Boltzmann transport (8 atoms, 10 bands, 150 irreducible k-points): 10 s on 4 vCPUs (AMD EPYC).", "BoltzTraP2, band interpolation and search for valleys (8 atoms, 10 bands, 150 irreducible k-points): 9 s on 4 vCPUs (AMD EPYC).", "Together these used 3.3 vCPU-hours."]}}